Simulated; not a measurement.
{"formula": "La2CuPuS5", "space_group": "Cmc2_1", "property": "orbital make-up of the electronic states", "method": {"name": "r²SCAN, with Löwdin's projections of the states", "program": "our DFT code", "known_error": "In our tests on 61 crystals, our DFT code and VASP agreed within 0.05 eV on a centre and 1 point on a share nine times in ten, but another choice of orbitals often changes a share by 10 to 60% of itself, and typically moves a centre by 0.1 eV, or by 0.3 for an early metal's d and 0.7 for a metal's p."}, "notes": ["Our DFT code projects the states on free atoms' orbitals, made orthogonal by Löwdin's method, and our own script averages over energy, so counts and shares are approximate.", "A shell's centre is the mean energy of the middle 80% of its filled states, over all its element's atoms, and its marks are the means around their 10% and 90% points. Its count includes its share of the bonds, so a formally empty shell has one too.", "Energies are from the Fermi level, and states are counted down to −12 eV, or −17 for La 5d, Pu 6d and S 3p. A shell may have gaps between its marks, so its centre is a mean and needn't be a level. Weight in a distant band can pull a mark far out, and the centre too.", "In reality the 5f states of Pu are much changed by spin–orbit coupling and by correlation, which are left out, so their figures are only a rough guide.", "Densities of states are of both spins, and are converged to about 5%, except beside narrow peaks and in dips. Those at the Fermi level are averaged over about 0.1 eV, so beside a steep edge they take in its tail.", "The rest of the states lies in shells that aren't named, such as most elements' outer s, or in no orbital, as between the atoms. Most metals' empty p shells aren't projected on, so their neighbours' counts and shares take in part of that weight.", "The d shells of La and Pu are wide enough to take in part of the neighbours' states, so their weight in the filled states and at the Fermi level can be too high.", "The f shell of La is empty in the free atom, so its count is mixed in from other states, and its weight in the filled states and at the Fermi level depends much on the projection.", "The remaining notes are on the crystal's structure and ground state.", "A partly filled 5f shell has several states in r²SCAN, and a calculation can end in one that is up to 0.1 eV per atom above the lowest, with another gap and another ranking of the magnetic orders.", "r²SCAN puts the filled 5f levels of plutonium too high and the empty ones too low, which can close a gap, and then makes its magnetic order unreliable.", "r²SCAN can give a metal moments that are too large, or that the real one lacks, and can choose the wrong order."], "caution": "Some of these results are doubtful; see the notes after them.", "structure": {"cell": {"a": 3.998, "b": 16.663, "c": 12.166}, "sites": [["La", "4a", 0, 0.1143, 0], ["La", "4a", 0, 0.1191, 0.3482], ["Cu", "4a", 0, 0.4523, 0.2721], ["Pu", "4a", 0, 0.1785, 0.6668], ["S", "4a", 0, 0.0149, 0.6853], ["S", "4a", 0, 0.2997, 0.0057], ["S", "4a", 0, 0.3163, 0.3292], ["S", "4a", 0, 0.3441, 0.6743], ["S", "4a", 0, 0.4927, 0.9427]], "relaxed_in": "r²SCAN", "starting_structure": "a calculated one from the Alexandria database"}, "values": {"filled_shells": {"La 5d": {"electrons_per_atom": 1.7, "centre_eV": null, "lower_mark_eV": null, "upper_mark_eV": -1.7}, "La 4f": {"electrons_per_atom": 0.2, "centre_eV": -2.39, "lower_mark_eV": -4.0, "upper_mark_eV": -0.7}, "Cu 3d": {"electrons_per_atom": 9.7, "centre_eV": -2.31, "lower_mark_eV": -4.0, "upper_mark_eV": -0.9}, "Pu 6d": {"electrons_per_atom": 2.1, "centre_eV": null, "lower_mark_eV": null, "upper_mark_eV": -1.7}, "Pu 5f": {"electrons_per_atom": 5.3, "centre_eV": -0.75, "lower_mark_eV": -2.2, "upper_mark_eV": -0.2}, "S 3p": {"electrons_per_atom": 4.6, "centre_eV": -3.29, "lower_mark_eV": -4.7, "upper_mark_eV": -1.4}}, "states_at_the_fermi_level_per_eV_per_atom": 0.036, "mean_states_per_eV_per_atom_in_ranges_from_the_fermi_level": {"−1.5 to 0 eV": 0.76, "−0.3 to 0 eV": 0.62, "0 to 0.3 eV": 0.022, "0 to 1.5 eV": 0.25}, "shares_at_the_fermi_level_percent": {"Pu 5f": 65, "S 3p": 18, "Cu 3d": 8, "La 5d": 5, "Pu 6d": 2, "La 4f": 1, "the rest": 2}, "states_at_the_fermi_level_per_eV_per_atom_of_its_element": {"La 5d": 0.007, "La 4f": 0.002, "Cu 3d": 0.024, "Pu 6d": 0.007, "Pu 5f": 0.21, "S 3p": 0.011}}, "ground_state": {"method": "r²SCAN", "program": "our DFT code", "energy_above_hull_meV_per_atom": 16, "magnetic_order": "ferromagnetic", "kind_of_order_is_decided_in_this_method": false}, "notes_on_the_results": {"notes": ["Part of La 5d lies far down, among the s bands, which pull its lower mark down to −11.8 eV, and can pull its centre too, which comes out at −4.25 eV, so neither is given as a value.", "Part of Pu 6d lies far down, among the s bands, which pull its lower mark down to −13.0 eV, and can pull its centre too, which comes out at −5.16 eV, so neither is given as a value.", "Averaged over about 0.1 eV, the curve that gives the ranges' means has 0.085 at its own Fermi level, so the figures at the Fermi level depend much on how the states are smeared and sampled.", "Within 1.5 eV of the Fermi level the density of states, per eV and atom and averaged over about 0.1 eV, is highest (1.01) at −1.00 eV. It stays above half of that from −1.48 to −0.12 eV. Within 1.5 eV of the Fermi level it is lowest (0.020) at +0.10 eV.", "The remaining notes are on the crystal's structure and ground state.", "The ground state's moments on plutonium are the spins alone, without the orbital moments that spin–orbit coupling brings. The real moments on plutonium, and their order, may be quite different, or they may vanish.", "The magnetic order is undecided, since the lowest states are too close to rank with confidence.", "The ground state's bands, in r²SCAN, touch or overlap only slightly, and that functional can close a real gap.", "Spin–orbit coupling takes the ground state's density of states at the Fermi level from 0.04 to 0.07 per eV per atom."]}, "run_times": {"this_property": ["Our DFT code, r²SCAN single point with density of states, with its SCF unconverged (36 atoms, 75 k-points, 432-point k-mesh for the density of states, spin-polarised): 18 min on 16 vCPUs (AMD EPYC).", "Our DFT code, r²SCAN single point with density of states (36 atoms, 75 k-points, 432-point k-mesh for the density of states, spin-polarised): 72 min on 32 vCPUs (Intel Xeon).", "Together these used 43 vCPU-hours."]}}